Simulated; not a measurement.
{"formula": "NbAsSe5", "space_group": "P2_1/m", "property": "orbital make-up of the electronic states", "method": {"name": "r²SCAN+rVV10, with Löwdin's projections of the states", "program": "our DFT code", "known_error": "In our tests on 61 crystals, our DFT code and VASP agreed within 0.05 eV on a centre and 1 point on a share nine times in ten, but another choice of orbitals often changes a share by 10 to 60% of itself, and typically moves a centre by 0.1 eV, or by 0.3 for an early metal's d and 0.7 for a metal's p."}, "notes": ["Our DFT code projects the states on free atoms' orbitals, made orthogonal by Löwdin's method, and our own script averages over energy, so counts and shares are approximate.", "A shell's centre is the mean energy of the middle 80% of its filled states, over all its element's atoms, and its marks are the means around their 10% and 90% points. Its count includes its share of the bonds, so a formally empty shell has one too.", "Energies are from the Fermi level, and states are counted down to −17 eV. A shell may have gaps between its marks, so its centre is a mean and needn't be a level. Weight in a distant band can pull a mark far out, and the centre too.", "Densities of states are of both spins, and are converged to about 5%, except beside narrow peaks and in dips. Those at the Fermi level are averaged over about 0.1 eV, so beside a steep edge they take in its tail.", "The rest of the states lies in shells that aren't named, such as most elements' outer s, or in no orbital, as between the atoms. Most metals' empty p shells aren't projected on, so their neighbours' counts and shares take in part of that weight.", "These states are calculated without spin–orbit coupling, which would split Se 4p."], "structure": {"cell": {"a": 9.292, "b": 3.589, "c": 10.565, "beta": 114.52}, "sites": [["Nb", "2e", 0.0893, 0.25, 0.3616], ["As", "2e", 0.3274, 0.25, 0.9035], ["Se", "2e", 0.1135, 0.25, 0.628], ["Se", "2e", 0.4963, 0.25, 0.1586], ["Se", "2e", 0.6784, 0.25, 0.5108], ["Se", "2e", 0.789, 0.25, 0.7548], ["Se", "2e", 0.8749, 0.25, 0.0875]], "relaxed_in": "r²SCAN+rVV10", "starting_structure": "a calculated one from the Open Quantum Materials Database"}, "values": {"filled_shells": {"Nb 4d": {"electrons_per_atom": 4.0, "centre_eV": -3.46, "lower_mark_eV": null, "upper_mark_eV": -1.1}, "As 4s": {"electrons_per_atom": 1.9, "centre_eV": -10.38, "lower_mark_eV": -15.0, "upper_mark_eV": -1.5}, "As 4p": {"electrons_per_atom": 2.7, "centre_eV": null, "lower_mark_eV": null, "upper_mark_eV": -2.3}, "Se 4p": {"electrons_per_atom": 4.2, "centre_eV": -3.49, "lower_mark_eV": -6.4, "upper_mark_eV": -1.1}}, "states_at_the_fermi_level_per_eV_per_atom": 0.28, "mean_states_per_eV_per_atom_in_ranges_from_the_fermi_level": {"−1.5 to 0 eV": 0.41, "−0.3 to 0 eV": 0.38, "0 to 0.3 eV": 0.17, "0 to 1.5 eV": 0.38}, "shares_at_the_fermi_level_percent": {"Se 4p": 56, "Nb 4d": 31, "As 4s": 8, "As 4p": 2, "the rest": 3}, "states_at_the_fermi_level_per_eV_per_atom_of_its_element": {"Nb 4d": 0.62, "As 4s": 0.15, "As 4p": 0.033, "Se 4p": 0.22}}, "ground_state": {"method": "r²SCAN+rVV10", "program": "our DFT code", "energy_above_hull_meV_per_atom": 28, "magnetic_order": "none"}, "notes_on_the_results": {"notes": ["Part of As 4p lies far down, among the s bands, which pull its lower mark down to −12.3 eV, and can pull its centre too, which comes out at −4.99 eV, so neither is given as a value.", "Part of Nb 4d lies far down, among the s bands, which pull its lower mark down to −9.3 eV, so that isn't given as a value.", "Within 1.5 eV of the Fermi level the density of states, per eV and atom and averaged over about 0.1 eV, is highest (0.85) at +1.15 eV. Within 1.5 eV of the Fermi level it is lowest (0.14) at +0.20 eV."]}, "run_times": {"this_property": ["Our DFT code, r²SCAN+rVV10 single point with density of states (14 atoms, 200 k-points, 1,008-point k-mesh for the density of states): 75 s on 16 vCPUs (AMD EPYC)."]}}